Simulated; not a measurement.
{"formula": "La2ScTiO6", "space_group": "P2_1/c", "property": "relaxed structure and formation energy", "method": {"name": "r²SCAN+U (U = 1.4 eV on Ti)", "program": "dft", "known_error": "On oxides and halides with a U in our tests, it missed measured formation enthalpies by 0.03 eV per atom and volumes by 1% on average. Its competing phases and elements may have used any of our builds. Put on one zero, their energies agreed within 0.13 meV per atom in nine of ten, but about one magnetic run in fifty ended in another state."}, "notes": ["A learned potential took the relaxation's first steps, and DFT finished it. No distortion of lower symmetry was looked for, except any that an order of spins or orbitals brings, so the crystal may be unstable against one.", "The hull is built from a list of measured and predicted phases of these elements, in the same method. Most of those were relaxed by a learned potential and then loosely by DFT, which in a few left the potential's cell as it was.", "The energies of the metals with a U, and of O₂, F₂ and Cl₂, each have a shift that is fitted to measured formation enthalpies.", "A label such as O1 counts that element's sites, in the structure's order.", "The formation energy is relative to double hcp La, hcp Sc (ferromagnetic in r²SCAN, unlike the real metal; the moments lower that metal by about 40 meV per Sc atom), Ti's fitted energy and O₂'s fitted energy.", "Our list of phases has no other structure of this formula, so none was compared.", "In our tests on six oxides and oxyhalides of Ti or V with one d electron, the gap in r²SCAN with a U was 0.1 to 0.7 eV too narrow in three, but about 0.8 too wide in the three whose measured gaps are only 0.1 to 0.2 eV.", "r²SCAN+U can choose the wrong magnetic order, or give one to a crystal that really has none.", "A U can give moments to a compound with one d electron that really has none, as it does the metal SrVO₃, and VO₂, whose ions really pair."], "caution": "Some of these results are doubtful; see the notes after them.", "values": {"formation_energy_eV_per_atom": -3.746, "energy_above_hull_meV_per_atom": 3, "band_gap_eV": 1.23, "gap_is_direct": false, "least_direct_gap_eV": 1.39, "density_g_per_cm3": 5.98, "volume_Å3_per_atom": 12.96, "magnetic_order": "ferromagnetic", "kind_of_order_is_decided_in_this_method": false, "net_moment_μB_per_formula_unit": 1.0, "dimensions_of_bonding": 3, "is_polar": false, "nearest_neighbours_Å": {"Ti–O": 2.04, "Sc–O": 2.09, "La–O": 2.4}, "neighbours": {"La": "8 O at 2.40 to 2.82 Å [2 more O at 3.31 to 3.32 Å]", "Sc": "6 O (4 at 2.09 and 2 at 2.11 Å) [ScO₆ octahedron]", "Ti": "6 O (2 at 2.04, 2 at 2.05 and 2 at 2.08 Å) [TiO₆ octahedron]", "O1": "1 Ti at 2.04 Å, 1 Sc at 2.09 Å (Ti–O–Sc 150°) and 2 La at 2.40 and 2.54 Å", "O2": "1 Ti at 2.05 Å, 1 Sc at 2.11 Å (Ti–O–Sc 151°) and 3 La (1 at 2.45, 1 at 2.70 and 1 at 2.82 Å)", "O3": "1 Ti at 2.08 Å, 1 Sc at 2.09 Å (Ti–O–Sc 150°) and 3 La (1 at 2.42, 1 at 2.66 and 1 at 2.82 Å)"}, "shortest_distances_of_other_pairs_Å": {"La–Ti": 3.26, "La–Sc": 3.28, "La–La": 3.95, "Sc–Ti": 4.0}, "lowest_mixture_of_other_formulas": [{"formula": "LaScO3", "space_group": "Pnma", "share_of_atoms": 0.5, "formation_energy_eV_per_atom": -3.921, "structure_is_from": "the Materials Project"}, {"formula": "LaTiO3", "space_group": "Pnma", "share_of_atoms": 0.5, "formation_energy_eV_per_atom": -3.576, "structure_is_from": "the Materials Project"}], "energy_above_that_mixture_meV_per_atom": 3}, "structure": {"cell": {"a": 5.665, "b": 5.725, "c": 9.752, "beta": 124.97}, "sites": [["La", "4e", 0.2623, 0.0487, 0.7521], ["Sc", "2a", 0, 0, 0], ["Ti", "2d", 0.5, 0, 0.5], ["O", "4e", 0.162, 0.0199, 0.2539], ["O", "4e", 0.2524, 0.7006, 0.045], ["O", "4e", 0.3456, 0.2062, 0.0509]], "relaxed_in": "r²SCAN+U (U = 1.4 eV on Ti)", "before_relaxation": {"source": "a calculated one from the Alexandria database", "space_group": "P2_1/c", "cell": {"a": 5.668, "b": 5.754, "c": 9.803, "beta": 124.99}, "sites": [["La", "4e", 0.2625, 0.0516, 0.7523], ["Sc", "2a", 0, 0, 0], ["Ti", "2d", 0.5, 0, 0.5], ["O", "4e", 0.1642, 0.0215, 0.2547], ["O", "4e", 0.2541, 0.6998, 0.046], ["O", "4e", 0.3489, 0.2084, 0.0497]]}}, "notes_on_the_results": {"notes": ["Another state ties with parallel spins, which are shown by convention.", "The lowest orders that were compared lie within 1 meV per magnetic atom of each other, so in this method the crystal would order only below about 10 K, if at all, unless other pairs of spins couple more strongly.", "Through its 8 O, La shares faces with 1 Sc and 1 Ti, edges with 4 La, 2 Sc and 2 Ti, and corners with 6 La, 1 Sc and 1 Ti. Through its 6 O, Sc shares faces with 2 La, edges with 4 La, and corners with 2 La and 6 Ti. Through its 6 O, Ti shares faces with 2 La, edges with 4 La, and corners with 2 La and 6 Sc.", "The magnetic order is undecided, since the lowest states are too close to rank with confidence.", "The gap depends on the order: in r²SCAN+U and on the same k-points, another state, with opposed spins and no net moment, has a gap that is 0.15 eV wider.", "Occupations of the d shells' natural orbitals, out of 1 for each spin, with U = 1.4 eV on Ti: Ti, majority 0.92, 0.24, 0.22, 0.12, 0.11 and minority 0.22, 0.21, 0.10 × 2, 0.08.", "The electrons with a U may settle in several states, and this is the lowest that a search found in this cell.", "The band gap is indirect, from a point near k = (0.23, 0.37, 0.06) to Γ. Both edges of the gap belong to the majority spin. The least direct gap within one spin lies at Γ. Here k is in the reciprocal axes of the conventional cell."]}, "run_times": {"relaxation_and_ground_state": ["The learned potential PET-MAD, first guess at the structure, which DFT may not use (20 atoms): 17 s on 4 vCPUs (AMD EPYC).", "r²SCAN+U single point, 8 runs (20 atoms): from 10 s (36 k-points, light settings) to 33 s (36 k-points, spin-polarised) on 4 vCPUs (AMD EPYC), summing to 2.6 min.", "r²SCAN+U single point, 11 runs (spin-polarised): from 11 s (20 atoms, 36 k-points, light settings) to 1.9 min (40 atoms, 96 k-points) on 16 vCPUs (AMD EPYC), summing to 6.8 min.", "r²SCAN+U search for the lowest filling of the orbitals, 2 runs (20 atoms, 12 k-points, spin-polarised, light settings): 17 to 43 s each on 4 vCPUs (AMD EPYC).", "r²SCAN+U relaxation (20 atoms, 72 k-points, spin-polarised, 10 steps): 47 s on 16 vCPUs (AMD EPYC).", "r²SCAN+U single point with band energies, 3 runs (20 atoms, 192 k-points, spin-polarised): from 27 s (bands at 15 k-points) to 40 s (bands at 97 k-points) on 16 vCPUs (AMD EPYC), summing to 98 s.", "Together these used 2.7 vCPU-hours."]}}